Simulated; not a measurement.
{"formula": "Sc4Mg3Bi", "space_group": "C2/m", "property": "magnetic ground state among collinear orders", "method": {"name": "r²SCAN", "program": "dft", "known_error": "On metals with no moment on V to Ni or in an f shell in our tests, it told rightly whether a magnet has a net moment or is an antiferromagnet in 4 of 7, gave moments to 7 of 18 that have no magnetic order, and made weak magnets' moments several times too large. Its competing phases and elements may have used any of our builds. Put on one zero, their energies agreed within 0.13 meV per atom in nine of ten, but about one magnetic run in fifty ended in another state."}, "notes": ["The moments are spins alone, and a site's is that within a sphere whose radius is about 0.4 of its atom's shortest bond.", "A label such as Sc1 counts that element's sites, in the structure's order.", "The values with spin–orbit coupling rest on a further run, with no atom moved and the spins started along c. All the others leave it out."], "caution": "Some of these results are doubtful; see the notes after them.", "values": {"magnetic_order": "antiferromagnetic", "kind_of_order_is_decided_in_this_method": true, "net_moment_μB_per_formula_unit": 0.0, "site_moments_μB": {"Sc1": [0.47, -0.47], "Sc2": [0.33, -0.33]}, "with_spin_orbit": {"sizes_of_spin_moments_μB": {"Sc": {"from": 0.33, "to": 0.47}}}, "without_it_on_the_same_k_points": {"sizes_of_spin_moments_μB": {"Sc": {"from": 0.33, "to": 0.47}}}, "list_of_orders": [{"order": "spins opposed in 1/3 of the Sc1–Sc1 pairs at 3.63 Å and all at 6.17 Å (0.4 μB on only half of the Sc)", "energy_meV_per_magnetic_atom": -6.9}, {"order": "spins opposed in none of the Sc1–Sc2 pairs at 3.58 Å, all of the Sc2–Sc2 pairs at 3.59 Å, all of the Sc1–Sc1 pairs at 3.63 Å and all at 6.17 Å (0.2 μB on Sc)", "energy_meV_per_magnetic_atom": -2.2}, {"order": "spins opposed in 1/3 of the Sc1–Sc1 pairs at 3.63 Å and none at 6.17 Å (0.3 μB on only half of the Sc)", "energy_meV_per_magnetic_atom": -2.1}, {"order": "no moments", "energy_meV_per_magnetic_atom": 0}]}, "structure": {"cell": {"a": 10.067, "b": 4.541, "c": 9.256, "beta": 117.59}, "sites": [["Sc", "4i", 0.2484, 0, 0.3787], ["Sc", "4i", 0.2498, 0, 0.8703], ["Mg", "2a", 0, 0, 0], ["Mg", "4i", 0.4974, 0, 0.237], ["Bi", "2c", 0, 0, 0.5]], "relaxed_in": "r²SCAN", "starting_structure": "a calculated one from the Alexandria database"}, "ground_state": {"method": "r²SCAN", "program": "dft", "energy_above_hull_meV_per_atom": 69}, "notes_on_the_results": {"notes": ["By their coarse meshes of k-points, the list's energies can be several meV off.", "The crystal's relaxation began in space group R-3m with 8 atoms in the primitive cell, and didn't keep that symmetry.", "Spins are parallel out to 3.30 Å, and opposed in all of the Sc1–Sc2 pairs at 4.45 Å and in all of the Sc2–Sc2 pairs at 4.47 Å. The spins form alternating (100) layers, 4.5 Å apart. Only some starts reach its moments, and DFT often gives such a metal moments that the real one lacks, so this one's may not be real.", "This is the lowest state found from 11 collinear starts. The list's distances and energies, per Sc, are from rougher runs with fewer k-points, on the structure relaxed from parallel spins. The order that ends lowest has 1/3 of Sc1–Sc2 at 3.58 Å, 1/3 of Sc2–Sc2 at 3.59 Å, 1/3 of Sc1–Sc1 at 3.63 Å and all at 6.17 Å opposed. With the two compared states relaxed and with the full k-points, this state lies 31 meV per Sc below the state without moments. The list leaves out further states, from −0.5 up.", "This order ends lower than any in the list, after a relaxation that strains the crystal by up to 21.6% and shifts atoms by up to 0.07 Å.", "A start with parallel spins that is relaxed from this order's structure ends 8.0 meV per Sc above it. So the larger difference holds a change of structure, and isn't only a coupling of the spins."]}}